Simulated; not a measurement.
{"formula": "SnGe", "space_group": "P6_3mc", "property": "surface energy and work function", "of": {"face": "(0 0 0 1)", "terminations": ["Ge, with Sn at 0.90 Å beneath it as cut", "Sn, with Ge at 0.90 Å beneath it as cut"]}, "method": {"name": "r²SCAN on a slab", "program": "dft", "known_error": "In our r²SCAN tests, work functions were 0.2 eV too low on average and up to 0.7 (37 faces of 16 crystals), and five elements' mean surface energies within 21% of measurement; compounds' are untested."}, "notes": ["The surface stress is rough: in our test on one face of a metal, it went from 0.8 to 1.9 N/m with the mesh and the thickness.", "The cut breaks 6.2 Sn–Ge (2.66 Å) bonds per nm², for the two new faces together.", "The slab's two sides differ, so its energy and stress are their means, and any pair of numbers is in the order of the terminations.", "The slab is bare and stoichiometric. A learned potential (PET-OMat) chose its cut and starting positions, from which r²SCAN relaxed it, with its middle held. A reconstruction may have been missed, and no other thickness was tried.", "The values leave out spin–orbit coupling.", "The remaining notes are on the crystal's structure and ground state.", "r²SCAN puts grey tin, the reference for Sn, about 0.1 eV per atom too far below white tin, the metal (against the real difference in Mehl et al., arXiv:2010.07168). So a metal's formation energy can be about 0.1 eV too high for each Sn atom, as our fit to measured intermetallics also finds, with a wide scatter. That changes its energy above the hull only where elemental Sn is a competing phase."], "caution": "The crystal's structure or ground state is in some doubt; see the notes after the results.", "values": {"mean_surface_energy_J_per_m2": 1.05, "work_function_eV": [4.9, 4.48], "mean_tensile_surface_stress_averaged_over_directions_N_per_m": -0.2, "outer_atoms_move_out_from_slab_middle_A": [{"Ge": 0.03}, {"Sn": 0.01}]}, "structure": {"cell": {"a": 4.318, "c": 7.121}, "sites": [["Sn", "2b", "1/3", "2/3", 0], ["Ge", "2b", "1/3", "2/3", 0.3742]], "relaxed_in": "r²SCAN", "starting_structure": "a calculated one from the Alexandria database", "slab": {"atoms": 8, "thickness_A": 14.2, "surface_cell": {"a": 4.32, "b": 4.32, "gamma": 120.0}}}, "ground_state": {"method": "r²SCAN", "program": "dft", "energy_above_hull_meV_per_atom": 46, "magnetic_order": "none"}, "notes_on_the_results": {"notes": ["The remaining notes are on the crystal's structure and ground state.", "Another structure of this formula, one built by analogy with a form of GeSi, in space group F-43m, lies 16 meV per atom below the crystal.", "The ground state's bands, in r²SCAN, touch or overlap only slightly, and that functional can close a real gap."]}, "run_times": {"this_property": ["The learned potential PET-OMat, first guess at the structure, which DFT may not use (4 atoms): 6 s on 4 vCPUs (AMD EPYC).", "The learned potential PET-OMat, screening and relaxations of candidate slabs, 3 runs (at most 112 atoms): from 50 s (1 face) to 2.7 min (12 faces) on 16 vCPUs (AMD EPYC), summing to 5.1 min.", "r²SCAN relaxation in a fixed cell, 3 runs (cell with vacuum): from 22 s (16 atoms, 54 k-points, 5 steps) to 5.2 min (40 atoms, 25 k-points, 9 steps) on 16 vCPUs, summing to 7.2 min.", "r²SCAN relaxation in a fixed cell (8 atoms, 81 k-points, cell with vacuum, 4 steps): 22 s on 4 vCPUs (Intel Xeon).", "r²SCAN single point, 4 runs: from 42 s (16 atoms, 104 k-points, cell with vacuum) to 4.2 min (40 atoms, 49 k-points, cell with vacuum) on 16 vCPUs (Intel Xeon), summing to 8.2 min.", "r²SCAN single point, 4 runs: from 18 s (4 atoms, 1,690 k-points) to 2.6 min (4 atoms, 1,820 k-points) on 4 vCPUs (Intel Xeon), summing to 4.4 min.", "Together these used 5.8 vCPU-hours.", "These runs were for 4 cuts of its faces together."]}}